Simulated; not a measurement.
{"material": "amorphous SiO₂/largely crystalline HfO₂ with an oxide layer of 75% Sm and 25% Rb", "family": "dipole layers between amorphous silica and largely crystalline hafnia", "design": {"dopant": "Rb", "codopant": "Sm", "share": 75}, "added_cations_1e14_per_cm2": {"Rb": 1.81, "Sm": 5.44}, "method": "Learned potentials made this structure. NEP89 quenched the two films, and PET-MAD relaxed them, and then, with every mass set to 25 u, melted the middle of the stack at 5000 K, held it at 3200 K for 4.5 ps, cooled it to 1400 K in 9 ps and then to 100 K, and relaxed it. r²SCAN in our DFT code at 500 eV (PAW, Γ point, dipole correction) then relaxed it for up to 12 steps, towards 0.12 eV/Å. Atoms tagged 0 stayed where the potentials put them, and those tagged 2 moved as one body. The undoped stacks' and crystalline oxides' values were calculated beforehand in our DFT code, with the same PAW files. A threshold shift is the vacuum step of a blank, which is the same stack with a layer of HfO₂, less this stack's. The learned potential is poor for open 4f shells, so it melted Y in place of Sm, and only the DFT relaxation tells the two apart. There Sm is trivalent, with its 4f electrons held in the core, so their levels are left out of the gap.", "check_against_measurements": "This method missed its check: for six elements, differences between mean shifts were 0.32 V off, where 0.25 was allowed and predicting no change gives 0.44. That supports a large change's direction, and not its size. The other quantities are unchecked. No measured shift was compared for Rb. No measured shift was compared for Sm.", "limits": "There is no silicon channel, gate metal or fixed charge, and the layer was put at the interface by hand. The potentials have no explicit long-range electrostatics. PET-MAD's energies favour large dipoles more than r²SCAN's do, so it probably exaggerates differences between layers. The slab's free faces can set its gap. The melt's height is fixed by an assumed volume for each oxide, which the added thickness mostly repeats.", "note": "This is one small glass. Its step scatters from glass to glass by 0.6 to 1.2 V, depending on the layer, so only the mean of many is a prediction. A state's shares are as our DFT code divides it among the atoms, and another division would give other shares.", "caution": "Some of these results are doubtful; see the notes after them.", "zero_of_the_shifts": "The blank only adds HfO₂ to HfO₂, which should shift nothing, yet its vacuum step lies 0.26 ± 0.05 V from that of the stack with no layer, for an unknown cause. So the zero of these shifts is unsure by about that much, and those from the blank were mostly more negative than the measured ones.", "threshold_shift_of_all_cells_V": {"mean": -0.799, "standard_error": 0.088, "cells": 126, "mean_from_the_stack_with_no_layer": -0.53}, "r2SCAN": {"vacuum_step_hafnia_less_silica_eV": 0.522, "slab_gap_eV": 3.777, "highest_filled_state_shares": {"Si": 0.0, "O": 0.95, "Hf": 0.05, "Sm": 0.0, "Rb": 0.0}, "lowest_empty_state_shares": {"Si": 0.23, "O": 0.72, "Hf": 0.0, "Sm": 0.01, "Rb": 0.04}, "threshold_shift_V": -2.924, "largest_force_left_eV_per_angstrom": 0.078, "dopants": {"Rb": {"effective_coordination_number": 7.9, "oxygen_bond_angstrom": 3.14, "share_of_its_oxygens_on_Si": 0.78, "share_of_its_oxygens_on_Hf": 0.22}, "Sm": {"effective_coordination_number": 5.45, "oxygen_bond_angstrom": 2.319, "share_of_its_oxygens_on_Si": 0.27, "share_of_its_oxygens_on_Hf": 0.73}}, "Si_O_Si_bridges": 44, "oxygens_on_one_Si": 8, "O_O_bonds": 0}, "structure_from_the_learned_potentials": {"cell_angstrom": [10.5, 10.5, 29.0], "elements": "Si O O O O O Si Si Si O O Si O O O O Si O Si O O Si Si O O O Si O O Si O O Si Si O Si O Si O O Si Si Si O O O O O Si O O O O O O O O O Si O O O Si O Si O Si O O O Si O Hf Hf Hf O O O O O O O O O O O O Hf Hf Hf O O Hf Hf Hf O Hf Hf O Hf Hf O O O O O Hf O O O Hf Hf O Hf O O O Hf O Hf O O O O O O O O Hf O O O O O O Hf Hf Hf O Hf O O O O O O O Sm O Sm Rb Rb Sm Sm O O O O O Sm Sm O", "tags": "111000101110100101011000000101000111100011001001010100101011011010010101222211222112211111121122212121211122111121112212211112222212212122211122111111111111111111", "positions_angstrom": [[7.456, 8.176, 13.021], [8.035, 7.09, 11.901], [4.083, 0.288, 9.247], [1.648, 9.165, 5.596], [3.771, 7.743, 5.218], [7.476, 1.032, 5.858], [10.237, 3.503, 12.765], [8.667, 5.42, 8.272], [2.253, 9.828, 12.565], [0.899, 3.81, 11.694], [2.496, 5.835, 11.579], [5.131, 8.196, 6.005], [0.525, 8.879, 14.976], [7.151, 5.95, 8.152], [3.136, 3.356, 7.161], [1.844, 8.281, 12.646], [9.757, 3.975, 6.249], [6.265, 7.621, 13.897], [4.71, 3.02, 7.133], [1.999, 4.283, 9.372], [8.909, 5.467, 9.899], [0.182, 9.459, 6.212], [2.316, 7.725, 5.914], [6.136, 0.165, 7.881], [9.752, 8.157, 5.874], [8.655, 4.036, 7.438], [6.038, 0.501, 6.321], [2.512, 9.959, 10.969], [9.465, 2.635, 5.444], [9.133, 5.949, 11.467], [4.958, 1.707, 6.195], [1.26, 6.576, 5.495], [10.224, 6.617, 6.059], [3.849, 9.519, 10.243], [3.372, 10.204, 13.652], [2.289, 4.295, 11.012], [5.048, 9.49, 11.302], [5.891, 5.716, 7.163], [1.317, 1.88, 8.462], [0.708, 3.971, 6.966], [5.459, 1.14, 9.067], [1.424, 6.726, 12.452], [0.189, 0.71, 8.621], [9.818, 6.382, 7.631], [7.315, 9.604, 12.194], [0.458, 9.828, 7.787], [9.933, 0.17, 5.496], [3.445, 3.299, 11.469], [9.016, 1.282, 6.212], [9.093, 4.682, 12.506], [6.062, 6.858, 5.989], [10.376, 0.434, 10.225], [9.345, 1.273, 7.833], [4.539, 5.926, 8.054], [3.669, 7.964, 9.786], [2.402, 7.455, 7.524], [8.533, 8.545, 14.263], [9.585, 5.311, 5.321], [10.404, 0.754, 11.875], [1.212, 6.157, 13.941], [4.741, 8.423, 7.575], [5.644, 1.223, 12.816], [9.746, 9.697, 14.418], [5.104, 2.772, 8.677], [6.122, 0.135, 11.777], [5.697, 9.625, 5.498], [1.774, 3.389, 8.031], [0.055, 6.706, 11.558], [5.662, 4.224, 6.563], [1.41, 0.804, 12.581], [3.788, 7.325, 8.331], [6.449, 0.936, 10.338], [4.259, 4.439, 23.342], [7.759, 9.692, 23.361], [6.008, 1.775, 22.246], [7.759, 0.66, 21.968], [2.422, 7.261, 20.138], [9.523, 7.277, 20.024], [6.01, 8.397, 23.73], [4.26, 3.186, 21.758], [7.762, 8.441, 21.775], [7.73, 9.715, 17.666], [5.976, 4.434, 19.8], [6.006, 5.586, 23.775], [6.005, 0.34, 23.782], [7.66, 2.012, 17.898], [3.875, 9.768, 17.812], [2.465, 5.907, 18.562], [4.184, 8.633, 19.643], [5.979, 5.957, 18.481], [6.014, 7.238, 20.137], [4.259, 0.659, 21.96], [9.457, 6.203, 18.242], [0.853, 3.219, 19.672], [4.258, 9.693, 23.358], [0.758, 0.66, 21.961], [0.758, 4.44, 23.348], [7.625, 3.119, 19.568], [4.261, 8.438, 21.774], [3.624, 9.647, 15.7], [7.757, 4.439, 23.346], [5.992, 1.951, 20.09], [2.509, 0.343, 23.778], [5.922, 9.724, 19.626], [4.199, 7.125, 18.292], [2.008, 5.304, 16.552], [2.51, 7.029, 22.255], [9.505, 3.147, 23.721], [0.851, 10.042, 17.987], [9.443, 9.82, 19.691], [4.3, 3.282, 19.569], [0.734, 8.755, 19.589], [9.512, 8.399, 23.731], [7.723, 8.732, 19.59], [9.52, 2.333, 20.026], [8.054, 4.76, 18.414], [7.759, 5.914, 21.962], [9.508, 1.778, 22.25], [4.169, 1.964, 18.084], [9.51, 7.03, 22.256], [2.51, 5.588, 23.776], [2.5, 9.805, 19.911], [3.038, 7.714, 15.666], [4.242, 4.714, 17.908], [2.469, 1.939, 20.073], [2.51, 3.147, 23.713], [0.754, 3.187, 21.764], [9.51, 0.342, 23.782], [2.509, 1.776, 22.244], [7.758, 3.187, 21.761], [2.603, 4.435, 19.894], [9.508, 5.587, 23.776], [0.76, 5.912, 21.962], [9.613, 6.447, 16.26], [0.759, 8.438, 21.774], [2.478, 0.715, 18.3], [0.759, 9.694, 23.357], [6.009, 7.03, 22.254], [6.008, 3.145, 23.715], [0.975, 7.078, 15.74], [0.971, 2.272, 17.854], [7.624, 7.29, 18.132], [4.26, 5.912, 21.957], [2.509, 8.4, 23.728], [2.616, 0.895, 16.084], [9.856, 10.033, 12.784], [9.366, 0.356, 15.442], [3.731, 2.083, 13.188], [0.916, 7.365, 17.983], [4.072, 5.6, 15.701], [8.05, 8.839, 9.424], [8.017, 3.962, 15.489], [1.732, 3.064, 15.855], [5.926, 0.563, 17.89], [5.568, 9.817, 15.872], [6.055, 6.132, 16.396], [3.582, 3.592, 14.761], [9.589, 2.104, 12.179], [0.213, 3.315, 14.284], [7.04, 8.137, 16.013], [9.442, 0.589, 17.692], [0.406, 4.928, 18.799]]}, "structure_after_r2SCAN": {"cell_angstrom": [10.5, 10.5, 29.0], "elements": "Si O O O O O Si Si Si O O Si O O O O Si O Si O O Si Si O O O Si O O Si O O Si Si O Si O Si O O Si Si Si O O O O O Si O O O O O O O O O Si O O O Si O Si O Si O O O Si O Hf Hf Hf O O O O O O O O O O O O Hf Hf Hf O O Hf Hf Hf O Hf Hf O Hf Hf O O O O O Hf O O O Hf Hf O Hf O O O Hf O Hf O O O O O O O O Hf O O O O O O Hf Hf Hf O Hf O O O O O O O Sm O Sm Rb Rb Sm Sm O O O O O Sm Sm O", "tags": "111000101110100101011000000101000111100011001001010100101011011010010101222211222112211111121122212121211122111121112212211112222212212122211122111111111111111111", "positions_angstrom": [[7.046, 7.972, 12.731], [7.654, 6.926, 11.596], [3.986, 0.311, 9.127], [1.648, 9.165, 5.596], [3.771, 7.743, 5.218], [7.476, 1.032, 5.858], [9.954, 3.469, 12.629], [8.667, 5.42, 8.272], [1.94, 9.795, 12.336], [0.676, 3.785, 11.617], [2.224, 5.847, 11.484], [5.131, 8.196, 6.005], [0.066, 8.793, 14.709], [7.151, 5.95, 8.152], [3.136, 3.356, 7.161], [1.521, 8.264, 12.434], [9.757, 3.975, 6.249], [5.823, 7.43, 13.554], [4.71, 3.02, 7.133], [1.893, 4.32, 9.334], [8.863, 5.28, 9.848], [0.182, 9.459, 6.212], [2.316, 7.725, 5.914], [6.136, 0.165, 7.881], [9.752, 8.157, 5.874], [8.655, 4.036, 7.438], [6.038, 0.501, 6.321], [2.201, 9.936, 10.719], [9.465, 2.635, 5.444], [8.879, 5.887, 11.361], [4.958, 1.707, 6.195], [1.26, 6.576, 5.495], [10.224, 6.617, 6.059], [3.648, 9.593, 10.162], [3.058, 10.119, 13.43], [2.086, 4.287, 10.981], [4.649, 9.762, 11.379], [5.891, 5.716, 7.163], [1.317, 1.88, 8.462], [0.708, 3.971, 6.966], [5.396, 1.131, 9.04], [1.095, 6.716, 12.3], [0.189, 0.71, 8.621], [9.818, 6.382, 7.631], [6.996, 9.409, 11.917], [0.458, 9.828, 7.787], [9.933, 0.17, 5.496], [3.253, 3.298, 11.396], [9.016, 1.282, 6.212], [8.836, 4.663, 12.419], [6.062, 6.858, 5.989], [10.196, 0.406, 10.136], [9.345, 1.273, 7.833], [4.539, 5.926, 8.054], [3.671, 8.004, 9.77], [2.402, 7.455, 7.524], [8.166, 8.312, 13.906], [9.585, 5.311, 5.321], [10.09, 0.738, 11.76], [0.797, 6.08, 13.732], [4.741, 8.423, 7.575], [5.677, 1.223, 12.888], [9.264, 9.554, 14.153], [5.104, 2.772, 8.677], [5.958, 0.148, 11.766], [5.697, 9.625, 5.498], [1.774, 3.389, 8.031], [-0.269, 6.758, 11.407], [5.662, 4.224, 6.563], [1.083, 0.731, 12.438], [3.788, 7.325, 8.331], [6.321, 0.94, 10.34], [3.632, 4.222, 23.043], [7.132, 9.475, 23.061], [5.382, 1.558, 21.946], [7.132, 0.443, 21.668], [1.834, 7.065, 19.832], [8.954, 7.066, 19.739], [5.383, 8.18, 23.43], [3.633, 2.969, 21.458], [7.136, 8.224, 21.476], [7.167, 9.554, 17.462], [5.364, 4.255, 19.536], [5.38, 5.369, 23.475], [5.378, 0.124, 23.482], [7.038, 1.952, 17.569], [3.293, 9.594, 17.556], [1.902, 5.724, 18.273], [3.605, 8.424, 19.353], [5.411, 5.764, 18.212], [5.371, 7.039, 19.842], [3.632, 0.442, 21.661], [8.874, 6.034, 17.967], [0.242, 3.044, 19.397], [3.631, 9.476, 23.058], [0.131, 0.443, 21.662], [0.132, 4.224, 23.048], [7.005, 2.964, 19.287], [3.634, 8.222, 21.474], [3.102, 9.506, 15.466], [7.13, 4.222, 23.046], [5.368, 1.768, 19.76], [1.882, 0.126, 23.479], [5.322, 9.527, 19.376], [3.623, 6.957, 17.936], [1.474, 5.248, 16.261], [1.883, 6.812, 21.955], [8.878, 2.93, 23.421], [0.294, 9.807, 17.701], [8.877, 9.626, 19.461], [3.68, 3.112, 19.289], [0.152, 8.554, 19.329], [8.885, 8.182, 23.431], [7.133, 8.565, 19.342], [8.897, 2.134, 19.696], [7.463, 4.616, 18.18], [7.132, 5.698, 21.663], [8.881, 1.561, 21.95], [3.468, 1.849, 17.767], [8.883, 6.813, 21.956], [1.884, 5.371, 23.476], [1.914, 9.61, 19.661], [2.452, 7.638, 15.379], [3.651, 4.547, 17.656], [1.846, 1.746, 19.802], [1.883, 2.93, 23.414], [0.127, 2.97, 21.464], [8.883, 0.125, 23.483], [1.882, 1.559, 21.944], [7.131, 2.97, 21.461], [1.975, 4.248, 19.605], [8.882, 5.37, 23.476], [0.133, 5.695, 21.662], [8.984, 6.435, 15.982], [0.132, 8.221, 21.474], [1.874, 0.501, 18.076], [0.132, 9.477, 23.057], [5.382, 6.813, 21.954], [5.381, 2.928, 23.415], [0.414, 6.985, 15.539], [0.384, 2.037, 17.626], [7.052, 7.117, 17.916], [3.633, 5.695, 21.657], [1.882, 8.183, 23.428], [2.079, 0.717, 15.798], [9.434, 10.018, 12.562], [8.718, 0.131, 15.175], [3.578, 1.956, 13.109], [0.337, 7.179, 17.701], [3.598, 5.614, 15.354], [8.123, 8.881, 9.387], [7.464, 3.718, 15.217], [1.358, 2.926, 15.73], [5.329, 0.434, 17.607], [5.042, 9.624, 15.59], [5.608, 5.937, 16.139], [3.257, 3.486, 14.596], [9.298, 2.113, 11.961], [-0.196, 3.204, 14.152], [6.676, 7.974, 15.765], [8.89, 0.5, 17.487], [-0.19, 4.7, 18.407]]}, "notes_on_the_results": {"known_limit": "Where our DFT code holds a lanthanide's 4f shell in the core, it uses pslibrary's PAW files with an added f projector. That projector was set by agreement with VASP, so a repeat in VASP isn't wholly independent. "}, "run_times": ["melt and quench of 2 cells with the learned potential PET-MAD, 64 runs (162 atoms): 2,104 to 6,999 s each on 4 vCPUs (AMD EPYC, Intel Xeon).", "r²SCAN relaxation in our DFT code, 127 runs (162 atoms): 196 to 1,359 s each on 16 vCPUs (AMD EPYC, Intel Xeon).", "HSE06 single point in our DFT code, 4 runs (162 atoms): 490 to 1,117 s each on 16 vCPUs (AMD EPYC, Intel Xeon)."]}